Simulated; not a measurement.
{"formula": "LuFe4Al8", "space_group": "I4/mmm", "property": "electric field gradients and quadrupole couplings", "method": {"name": "r²SCAN", "program": "dft", "known_error": "In our tests on 74 crystals, none a known magnet or with a U, 83 quadrupole couplings lay typically 10% from the measured ones, but small ones can be far off, and in four salts with nearly degenerate d orbitals Fe's Mössbauer splittings were mostly 1.6 to 3 times too large."}, "notes": ["The gradients are for atoms at rest. Vzz is the tensor's principal value of largest size. A coupling is the size of eQVzz/h, for the isotope's tabulated quadrupole moment Q (Stone, IAEA, INDC(NDS)-0833, 2021). A site's number counts its element's sites in the structure's order.", "Spin–orbit coupling is left out, which can move the gradients at and beside Lu. In our tests it moved some heavy elements' by next to nothing, and Bi's in Bi₂Se₃ by over half.", "The gradients are those of the magnetic state, whose order, uneven filling of the orbitals or slight distortion can give a site a gradient or an asymmetry that the structure's symmetry forbids. Where it makes a site's atoms differ, the largest is given. An NQR line leaves out the hyperfine field of that order, which would split it.", "The remaining notes are on the crystal's structure and ground state.", "r²SCAN can give a metal moments that are too large, or that the real one lacks, and can choose the wrong order."], "caution": "Some of these results are doubtful; see the notes after them.", "values": {"sites": {"Lu": {"Vzz_1e21_V_per_m2": 7.64, "asymmetry": 0.0, "isotope": "175Lu", "quadrupole_coupling_size_MHz": 644, "highest_NQR_line_MHz": 138}, "Fe": {"Vzz_1e21_V_per_m2": -2.29, "asymmetry": 0.11}, "Al1": {"Vzz_1e21_V_per_m2": -2.29, "asymmetry": 0.51, "Vzz_axis": "at right angles to c", "isotope": "27Al", "quadrupole_coupling_size_MHz": 8.13, "highest_NQR_line_MHz": 2.33}, "Al2": {"Vzz_1e21_V_per_m2": 2.95, "asymmetry": 0.93, "Vzz_axis": "at right angles to c", "isotope": "27Al", "quadrupole_coupling_size_MHz": 10.4, "highest_NQR_line_MHz": 2.79}}}, "structure": {"cell": {"a": 8.656, "c": 4.982}, "sites": [["Lu", "2a", 0, 0, 0], ["Fe", "8f", 0.25, 0.25, 0.25], ["Al", "8i", 0.3401, 0, 0], ["Al", "8j", 0.2797, 0.5, 0]], "relaxed_in": "r²SCAN", "starting_structure": "a measured one from the Crystallography Open Database"}, "ground_state": {"method": "r²SCAN", "program": "dft", "energy_above_hull_meV_per_atom": 0, "magnetic_order": "ferromagnetic"}, "notes_on_the_results": {"notes": ["By Löwdin's projections, Al1's p orbital along the axis of Vzz holds 0.87 electrons, and the two across it 0.72 each on average; Al2's p orbital along the axis of Vzz holds 0.68 electrons, and the two across it 0.85 each on average. These counts move charge from anions to cations, so they compare only between sites with like neighbours, and to about 0.03 electron. In our tests an imbalance of under 0.2 electron followed the gradient poorly.", "At Lu and Fe, a coarser mesh of k-points may change the gradient by up to a quarter, or by 0.04 × 10²¹ V/m² where it is small.", "Where the asymmetry is near 1, Vzz's sign and axis say little."]}, "run_times": {"this_property": ["r²SCAN single point with electric field gradients, 2 runs (13 atoms, spin-polarised): 17 s (500 k-points) and 34 s (1,215 k-points) on 16 vCPUs (AMD EPYC).", "r²SCAN single point (13 atoms, 640 k-points, spin-polarised): 26 s on 16 vCPUs (AMD EPYC).", "Together these used 21 vCPU-minutes."]}}